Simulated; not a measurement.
{"material": "amorphous W₅₀Zr₅₀", "family": "amorphous metals", "design": {"base": "Zr", "second": "W", "second_percent": 50, "third": null, "third_percent": 0, "fourth": null, "fourth_percent": 0}, "nominal_atomic_percent": {"W": 50.0, "Zr": 50.0}, "method": "The learned potential PET-MAD-S 1.6 cooled 6 melts of about 100 atoms (starting temperature 2400 to 2700 K) at 19 to 22 K/ps, with its pressure corrected to DFT's, to 45% of their starting temperature, and then to 300 K in a few ps. r²SCAN then relaxed each glass's atoms and volume at 0 K. So fast a quench leaves more disorder than a real glass has, and the composition may really crystallise or unmix. VASP then calculated the cells in r²SCAN at one k-point, without spin. A cell counts as relaxed if no force is over 0.15 eV/Å. For the moduli, our DFT code relaxed the atoms of each cell further, to a tolerance of 0.01 eV/Å, in r²SCAN at one k-point, at VASP's volume and with spin treated as in VASP. In the cells that gave moduli, no atom moved by more than 0.07 Å. Our DFT code then relaxed the atoms again under each of six strains, at ±1%. A cell gives no moduli if an atom then moves by over 0.15 Å. The cells that stay elastic may be stiffer than the others. One k-point is coarse for a metal, so a finer mesh could move the moduli either way. The moduli are Voigt's averages, an upper bound. Neighbours are counted within the mean of their solid-angle shells, and their means are over the atoms. The mean bond length averages each kind of bond's median. The formation energy is from the elements' crystals and molecules, whose runs had their own cutoff and k-meshes, with no correction.", "check_against_measurements": {"summary": "Against measurements on amorphous metals, this method's mean error, and its root-mean-square error in a change, were: density 3% high and 9% (31 cases); Young's modulus 9% low and 17% (58 cases, and 2 with no value). Over amorphous materials of all sorts, they were 1% high and 2% for 50 bond lengths, and 1% high and 13% for 53 coordination numbers. No formation energy or thermal conductivity was compared. Magnetisations were compared almost only for alloys rich in Fe, Co and Ni. The spins start parallel, so a dilute alloy can keep a moment here and really be no ferromagnet, as Co₄₅Y₅₅ did, with 0.12 T. Moduli for which DFT relaxed the atoms under strain, as here, weren't compared with measurements. In those that were, a learned potential proposed how the atoms shift, which relaxes them less fully, and so gives stiffer values. So this record's method is probably further below measured moduli, on average, than that comparison shows.", "properties": {"density": {"bar": "missed, with an error in a change of 9%, against a bar of 5.5% and 80% for predicting no change", "least_change_taken_as_resolved": "10%"}, "Young's modulus": {"bar": "unchecked", "least_change_taken_as_resolved": "22%"}}}, "density_g_per_cm3": {"mean": 11.592, "standard_error": 0.025, "cells": 6}, "youngs_modulus_gpa": {"mean": 93.945, "standard_error": 1.671, "cells": 4}, "mean_coordination": {"mean": 12.627, "standard_error": 0.044, "cells": 6}, "mean_bond_length_angstrom": {"mean": 3.05, "standard_error": 0.003, "cells": 6}, "formation_energy_ev_per_atom": {"mean": 0.23, "standard_error": 0.004, "cells": 6}, "reuss_lower_bound_on_youngs_modulus_gpa": 90.897, "neighbours": {"W": {"W": {"number": 5.34, "median_distance_angstrom": 2.776}, "Zr": {"number": 6.55, "median_distance_angstrom": 3.062}}, "Zr": {"W": {"number": 6.55, "median_distance_angstrom": 3.062}, "Zr": {"number": 6.813, "median_distance_angstrom": 3.242}}}, "notes_on_the_results": {"remarks": ["Cell 4 gave no elastic constants. An atom moved by over 0.15 Å under a strain of 1%, which doesn't count as elastic.", "Cell 5 gave no elastic constants. An atom moved by over 0.15 Å under a strain of 1%, which doesn't count as elastic."]}, "run_times": ["tight r²SCAN relaxation in our DFT code, 6 runs (100 atoms): 29 to 113 s each on 16 vCPUs (AMD EPYC, Intel Xeon).", "r²SCAN relaxations in our DFT code at a strain of each sign, 29 runs (100 atoms): 47 to 354 s each on 16 vCPUs (AMD EPYC, Intel Xeon)."]}